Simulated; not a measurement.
{"formula": "FeCoP", "space_group": "Pnma", "property": "surface energy and work function", "of": {"face": "(1 0 0)", "termination": "Fe, with Co at 0.60 Å beneath it as cut"}, "method": {"name": "r²SCAN on a slab", "program": "dft", "known_error": "In our r²SCAN tests on four faces of Fe and Ni, work functions were 0.25 to 1.0 eV too low, and Fe's mean surface energy matched measurement; other magnets' are untested."}, "notes": ["The slab was started in the crystal's magnetic order, and no other was tried at the face.", "The surface stress is rough: in our test on one face of a metal, it went from 0.8 to 1.9 N/m with the mesh and the thickness.", "The moments are sizes, for each element's outermost atoms, however deep those lie. Each is within a sphere whose radius is about 0.4 of its atom's shortest bond, so a change in that bond at the face changes the value by that alone.", "The slab is bare and stoichiometric. A learned potential (PET-OMat) chose its cut and starting positions, from which r²SCAN relaxed it. A reconstruction may have been missed, and no other thickness was tried.", "The remaining notes are on the crystal's structure and ground state.", "r²SCAN can give a metal moments that are too large, or that the real one lacks, and can choose the wrong order."], "structure": {"cell": {"a": 5.761, "b": 3.473, "c": 6.454}, "sites": [["Fe", "4c", 0.035, 0.25, 0.1608], ["Co", "4c", 0.1389, 0.25, 0.5655], ["P", "4c", 0.2613, 0.25, 0.8775]], "relaxed_in": "r²SCAN", "starting_structure": "a calculated one from the Materials Project", "slab": {"atoms": 24, "thickness_A": 11.5, "surface_cell": {"a": 3.47, "b": 6.45, "gamma": 90.0}}}, "values": {"surface_energy_J_per_m2": 1.91, "work_function_eV": 4.08, "tensile_surface_stress_averaged_over_directions_N_per_m": -1.8, "outer_atoms_move_out_from_slab_middle_A": {"Fe": -0.27}, "moment_within_spheres_of_topmost_atoms_μB": {"Fe": 2.27}, "their_moment_within_spheres_in_the_crystal_μB": {"Fe": 2.15}}, "ground_state": {"method": "r²SCAN", "program": "dft", "energy_above_hull_meV_per_atom": 0, "magnetic_order": "ferromagnetic"}, "notes_on_the_results": {"notes": ["The cut breaks 26.8 Fe–Co (2.67 to 2.71 Å), 17.8 Fe–P (2.45 Å), 8.9 Co–Co (2.51 Å), 8.9 Co–P (2.21 Å) and 8.9 Fe–Fe (2.74 Å) bonds per nm², for the two new faces together."]}, "run_times": {"this_property": ["The learned potential PET-OMat, first guess at the structure, which DFT may not use (12 atoms): 8 s on 4 vCPUs (Intel Xeon).", "The learned potential PET-OMat, screening and relaxations of candidate slabs, 3 runs (at most 96 atoms): from 42 s (1 face) to 2.6 min (13 faces) on 16 vCPUs, summing to 4.4 min.", "r²SCAN relaxation in a fixed cell, 3 runs (spin-polarised, cell with vacuum): from 1.9 min (24 atoms, 77 k-points, 5 steps) to 2.4 min (60 atoms, 24 k-points, 9 steps) on 16 vCPUs, summing to 6.2 min.", "r²SCAN single point, 2 runs (spin-polarised): 68 s (12 atoms, 1,620 k-points) and 3.5 min (60 atoms, 54 k-points, cell with vacuum) on 16 vCPUs.", "r²SCAN single point, 4 runs (spin-polarised): from 4 s (12 atoms, 1,728 k-points) to 7 s (24 atoms, 160 k-points, cell with vacuum) on one H100 GPU, summing to 19 s.", "Together these used 4.0 vCPU-hours and 19 s of an H100.", "These runs were for 3 cuts of its faces together."]}}